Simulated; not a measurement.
{"subject": "Diffusion of one In adatom at a close-packed step of Al(100)", "series": ["Adatoms at a close-packed step of Al(100), in which the adatom changes", "In adatoms at a close-packed step of metals' fcc (100) faces, in which the substrate's metal changes"], "substrate": "The cell has Al₈₀ and one adatom, in 11.28 × 12.93 Å at 84°, and is 23.8 Å high. It was cut from the fcc crystal (a = 3.990 Å in r²SCAN+rVV10), with close-packed rows along x, and its lowest 40 atoms are held. The slab is the vicinal (9 1 1) face, whose straight steps have no kinks and lie only four or five rows apart. The clean slab was relaxed in each semilocal method, also from one random shake, which found nothing lower by over 0.02 eV. No other reconstruction was tried, whatever the real face does.", "method": {"r²SCAN+rVV10": "Plane-wave PAW in the DFT code, with a cutoff of 450 eV (the middle of a smooth one), 3 × 3 k-points centred on Γ, Gaussian smearing of 0.15 eV extrapolated to zero, and a dipole correction. Sites and saddles were run without spin, unless a test of each found a lower magnetic state. Each site and saddle is converged to 0.03 eV/Å on DFT's own forces, and each saddle's DFT curvature along its path is negative or nearly zero, unless a doubt says otherwise. Forces had an SCF tolerance of 1e-6 eV an atom, which is looser than the default. Each energy had the default, and the program's search for lower electronic states.", "PBEsol": "Converged in the same way at its own lattice constant (+0.6%), with a cutoff of 420 eV. Its points began at r²SCAN+rVV10's, and it had no search of its own for other sites or paths.", "RPBE": "Converged in the same way at its own lattice constant (+1.9%), with a cutoff of 420 eV. Its points began at r²SCAN+rVV10's, and it had no search of its own for other sites or paths.", "search": "The learned potential PET-MAD-S v1.6.0, corrected to this case's 34 r²SCAN+rVV10 points, proposed the structures. From 20 unlike places it found 4 sites and traced 6 paths between sites, and 1 exchange with one surface atom, of which DFT followed the lowest if it came within about 0.6 eV of the hops. Every energy here is DFT's, but which sites a saddle joins, and the stability of each point in other directions, rest on that corrected potential.", "left_out": "The energies have no zero-point or thermal part, and no spin–orbit coupling. The cell is neutral, and the surface has no defects but those named."}, "known_errors": ["Against 5 measured barriers along steps, r²SCAN+rVV10's median error is 35% (0.27 eV), and against 10 measured Ehrlich–Schwoebel barriers it is 0.15 eV (120% of their mean size), with 0.68 eV the worst. PBEsol's are 39% and 136%, and RPBE's 30% and 98%. Always guessing the median measured value would err by 18% and 0.05 eV (44%), so both miss our marks. It was noticed afterwards that one measured descent probably counts from a trap at the step's brink. Counted so, r²SCAN+rVV10's median error falls to 0.10 eV (85%), which still misses. Real steps have kinks, at which descent can be easier. On flat faces, mostly of metals, r²SCAN+rVV10's barriers have a median error of 26% against 87 measurements, which misses our mark of 20%.", "Against 26 measured adsorption energies of metal atoms, nearly all on metals, r²SCAN+rVV10's median error is 26% (0.53 eV; always guessing the measured median gives 15%), and it binds too strongly in 21. That misses our mark of 10%.", "A harder search from other starts, begun on another potential, was made for 7 random cases of this sort (1 slower one had not ended, and may do worse). It changed none of 27 barriers by over 0.03 eV, and 1 more had a value in only one of the searches. Rearranged structures are only met by chance, and it met one over 0.1 eV below the usual search's lowest in none of those cases.", "In 4 random cases at steps, one more layer with a finer k-mesh and more vacuum changed barriers by a mean of 0.02 eV (4% of their mean size) and at most 0.05 eV, and adsorption energies by a mean of 0.01 eV (1% or less of their mean size) and at most 0.01 eV. It changed one case's Ehrlich–Schwoebel barriers by more, from +0.09 to -0.06 eV by a hop, and from -0.07 to -0.16 by exchange. Wider terraces weren't tried. "], "meanings": "An adsorption energy is from the clean slab and the free atom, and is negative where the atom binds. The terrace's hop runs along the step, between the first and second rows behind the edge's own. A barrier for descending counts from the lowest site at the brink, or from the terrace's if the brink has none. An Ehrlich–Schwoebel barrier is the descent's saddle less that of the terrace's hop. In an exchange the adatom takes the place of an atom of the edge, and pushes it out to the step's foot. Exchange on the terrace and along the foot isn't covered, though on some (100) faces it is the terrace's easier move.", "energies_eV": {"barrier for hopping on the terrace": {"r²SCAN+rVV10": 0.305, "PBEsol": 0.3, "RPBE": 0.227}, "barrier for hopping along the step's foot": {"r²SCAN+rVV10": 0.159, "PBEsol": 0.146, "RPBE": 0.113}, "barrier for descending by a hop": {"r²SCAN+rVV10": 0.566, "PBEsol": 0.559, "RPBE": 0.421}, "Ehrlich–Schwoebel barrier, by a hop": {"r²SCAN+rVV10": 0.225, "PBEsol": 0.223, "RPBE": 0.149}, "barrier for descending by exchange": {"r²SCAN+rVV10": 0.775, "PBEsol": 0.687, "RPBE": 0.774}, "Ehrlich–Schwoebel barrier, by exchange": {"r²SCAN+rVV10": 0.433, "PBEsol": 0.351, "RPBE": 0.502}, "energy at the step's foot, from the terrace": {"r²SCAN+rVV10": -0.215, "PBEsol": -0.232, "RPBE": -0.126}, "adsorption energy at the step's foot": {"r²SCAN+rVV10": -2.889, "PBEsol": -2.948, "RPBE": -2.253}}, "agreement_between_methods": ["The barrier for hopping along the step's foot spans 0.046 eV among these 3 methods, or 33% of their mean size.", "The adsorption energy at the step's foot spans 0.695 eV among these 3 methods, or 26% of their mean size.", "Of descent by a hop and descent by exchange, descent by a hop is lower in r²SCAN+rVV10, PBEsol and RPBE.", "They agree on the sign of each energy that more than one of them gives."], "rates_per_second": {"about": "At 25, 100, 250 and 400 °C, for crossing one copy of that saddle from the site that its barrier counts from, by transition-state theory with no tunnelling or recrossing. Every method takes r²SCAN+rVV10's prefactors, which treat the adatom alone, on a held slab, as a quantum harmonic oscillator. The prefactors haven't been checked against measurements, and an error of 0.1 eV in a barrier changes a rate 49-fold at 25 °C and 5.6-fold at 400 °C.", "hopping on the terrace": {"prefactor": "1.8e12, 1.8e12, 1.8e12, 1.8e12 (from vibrations of 1.7, 1.7 and 2.4 THz at the site, and 1.4 and 2.7 THz across the saddle)", "r²SCAN+rVV10": "1.3e7, 1.4e8, 2.1e9, 9.3e9", "PBEsol": "1.5e7, 1.6e8, 2.3e9, 1.0e10", "RPBE": "2.6e8, 1.5e9, 1.2e10, 3.6e10", "fastest_over_slowest": "21, 11, 5.6, 3.8"}, "hopping along the step's foot": {"prefactor": "1.7e12, 1.7e12, 1.7e12, 1.7e12 (from vibrations of 1.5, 2.3 and 2.4 THz at the site, and 1.9 and 2.5 THz across the saddle)", "note": "The barrier is under 3 kT from 250 °C in RPBE, and from 400 °C in r²SCAN+rVV10 and PBEsol. The motion is then no longer by separate hops, and the rate is only a scale.", "r²SCAN+rVV10": "3.5e9, 1.2e10, 4.9e10, 1.1e11", "PBEsol": "5.7e9, 1.8e10, 6.6e10, 1.4e11", "RPBE": "2.1e10, 5.0e10, 1.4e11, 2.4e11", "fastest_over_slowest": "6, 4.2, 2.8, 2.2"}, "descending by a hop": {"prefactor": "1.6e12, 1.6e12, 1.6e12, 1.6e12 (from vibrations of 1.6, 1.7 and 2.5 THz at the site, and 1.6 and 2.6 THz across the saddle)", "r²SCAN+rVV10": "4.4e2, 3.7e4, 5.7e6, 9.4e7", "PBEsol": "5.8e2, 4.6e4, 6.7e6, 1.1e8", "RPBE": "1.2e5, 3.4e6, 1.4e8, 1.1e9", "fastest_over_slowest": "2.8e2, 91, 25, 12"}, "descending by exchange": {"prefactor": "1.8e12, 1.8e12, 1.8e12, 1.8e12 (assumed to be that for hopping on the terrace, so these rates may be tenfold off or more)", "r²SCAN+rVV10": "1.4e-1, 6.1e1, 6.1e4, 2.8e6", "PBEsol": "4.4e0, 9.5e2, 4.3e5, 1.3e7", "RPBE": "1.5e-1, 6.3e1, 6.3e4, 2.9e6", "fastest_over_slowest": "31, 15, 7, 4.6"}}, "sites_and_saddles_in_r²SCAN+rVV10": {"terrace site": {"nearest_neighbours_A": "1 Al at 2.97, 1 Al at 2.98, 2 Al at 2.99", "distance_beyond_the_edge's_row_A": -4.13, "height_over_the_edge's_row_A": 2.23, "most_displaced_atom_of_the_slab": "Al, by 0.04 Å", "adatom's_Hirshfeld_moment_muB": 0.0, "change_in_the_work_function_eV": 0.01, "atoms_around_the_adatom_A": "In 0.00 0.00 0.00; Al 1.43 1.74 -1.95; Al -1.43 1.74 -1.94; Al 1.43 -1.07 -2.40; Al -1.43 -1.07 -2.40; Al 0.00 0.67 -4.17"}, "saddle on the terrace": {"energy_over_the_terrace_site_eV": 0.305, "nearest_neighbours_A": "1 Al at 2.89, 1 Al at 2.90", "distance_beyond_the_edge's_row_A": -4.14, "height_over_the_edge's_row_A": 2.46, "most_displaced_atom_of_the_slab": "Al, by 0.10 Å", "adatom's_Hirshfeld_moment_muB": 0.0, "change_in_the_work_function_eV": -0.09, "adatom's_rough_share_of_the_motion_along_the_path": 0.96, "atoms_around_the_adatom_A": "In 0.00 0.00 0.00; Al -0.01 1.82 -2.25; Al -0.01 -1.04 -2.71; Al 2.80 1.74 -2.16; Al -2.81 1.74 -2.16; Al 2.80 -1.00 -2.61; Al -2.81 -1.00 -2.60"}, "site at the brink": {"energy_over_the_terrace_site_eV": -0.036, "nearest_neighbours_A": "2 Al at 2.98, 2 Al at 3.01", "distance_beyond_the_edge's_row_A": -1.38, "height_over_the_edge's_row_A": 2.25, "most_displaced_atom_of_the_slab": "Al, by 0.04 Å", "adatom's_Hirshfeld_moment_muB": 0.0, "change_in_the_work_function_eV": 0.01, "atoms_around_the_adatom_A": "In 0.00 0.00 0.00; Al -1.43 -1.03 -2.40; Al 1.43 -1.03 -2.40; Al -1.42 1.74 -2.00; Al 1.43 1.74 -2.00; Al 0.00 0.71 -4.19"}, "saddle of the descent by a hop": {"energy_over_the_terrace_site_eV": 0.53, "nearest_neighbours_A": "2 Al at 2.87", "distance_beyond_the_edge's_row_A": 0.88, "height_over_the_edge's_row_A": 2.26, "most_displaced_atom_of_the_slab": "Al, by 0.10 Å", "adatom's_Hirshfeld_moment_muB": 0.0, "change_in_the_work_function_eV": -0.19, "adatom's_rough_share_of_the_motion_along_the_path": 0.98, "atoms_around_the_adatom_A": "In 0.00 0.00 0.00; Al -1.50 -0.51 -2.39; Al 1.50 -0.51 -2.39; Al 0.00 1.29 -3.94; Al 1.40 -3.24 -2.76; Al -1.41 -3.25 -2.76"}, "saddle of the descent by exchange": {"energy_over_the_terrace_site_eV": 0.738, "nearest_neighbours_A": "1 Al at 2.73, 1 Al at 2.75, 1 Al at 2.79, 1 Al at 3.09", "distance_beyond_the_edge's_row_A": -0.75, "height_over_the_edge's_row_A": 1.32, "most_displaced_atom_of_the_slab": "Al, by 1.59 Å, with its neighbours 1 Al at 2.60, 1 Al at 2.72, 1 In at 2.79, 1 Al at 2.81 Å", "adatom's_Hirshfeld_moment_muB": 0.0, "change_in_the_work_function_eV": -0.15, "adatom's_rough_share_of_the_motion_along_the_path": 0.4, "atoms_around_the_adatom_A": "In 0.00 0.00 0.00; Al -0.96 -1.99 -1.60; Al 2.24 1.04 -1.22; Al -1.34 2.36 -0.66; Al 1.98 -1.77 -1.58; Al 0.55 -0.05 -3.29; Al 0.52 2.74 -2.72; Al -2.24 -0.04 -3.31; Al -3.68 1.08 -1.19"}, "site at the step's foot": {"energy_over_the_terrace_site_eV": -0.215, "nearest_neighbours_A": "1 Al at 2.94, 1 Al at 2.98, 1 Al at 2.99, 2 Al at 3.04", "distance_beyond_the_edge's_row_A": 3.02, "height_over_the_edge's_row_A": 0.31, "most_displaced_atom_of_the_slab": "Al, by 0.10 Å", "adatom's_Hirshfeld_moment_muB": 0.0, "change_in_the_work_function_eV": 0.02, "atoms_around_the_adatom_A": "In 0.00 0.00 0.00; Al -0.01 -2.85 -0.72; Al 1.43 1.68 -2.01; Al -1.46 1.67 -2.01; Al 1.43 -1.12 -2.43; Al -1.46 -1.12 -2.43; Al 2.82 -2.92 -0.78; Al -2.85 -2.93 -0.78"}, "saddle along the step's foot": {"energy_over_the_terrace_site_eV": -0.056, "nearest_neighbours_A": "1 Al at 2.89, 1 Al at 3.00, 1 Al at 3.04, 1 Al at 3.07", "distance_beyond_the_edge's_row_A": 2.68, "height_over_the_edge's_row_A": 0.58, "most_displaced_atom_of_the_slab": "Al, by 0.19 Å", "adatom's_Hirshfeld_moment_muB": 0.0, "change_in_the_work_function_eV": -0.02, "adatom's_rough_share_of_the_motion_along_the_path": 0.96, "atoms_around_the_adatom_A": "In 0.00 0.00 0.00; Al -0.04 -0.80 -2.78; Al -0.03 2.02 -2.21; Al 1.41 -2.52 -0.97; Al -1.46 -2.51 -0.97; Al 2.80 -0.72 -2.59; Al -2.87 -0.72 -2.59; Al 2.80 2.06 -2.23; Al -2.86 2.06 -2.24"}}, "clean_surface": {"work_function_eV": {"r²SCAN+rVV10": 4.39, "PBEsol": 4.31, "RPBE": 4.2}}, "free_atom": {"moment_muB": {"r²SCAN+rVV10": 1.0, "PBEsol": 1.0, "RPBE": 1.0}}, "run_times": ["r²SCAN+rVV10 relaxation of a bulk metal in the DFT code (1 atoms): 7 s on 8 vCPUs (AMD EPYC).", "r²SCAN+rVV10 relaxation of a clean slab (80 atoms): 227 s on 16 vCPUs (Intel Xeon 6975P-C).", "search for sites and paths on the learned potential PET-MAD-S v1.6.0 (81 atoms): 319 s on 8 vCPUs (AMD EPYC).", "r²SCAN+rVV10 single points that steer the search in the DFT code, 6 runs (81 atoms): 12 to 23 s each on one H100.", "search for sites and paths on the learned potential PET-MAD-S v1.6.0, corrected to the DFT points so far, 3 runs (81 atoms): 195 to 502 s each on 8 vCPUs (AMD EPYC, Intel Xeon).", "r²SCAN+rVV10 points that settle a minimum, and its search for lower states, in the DFT code, 3 runs (81 atoms): 22 to 34 s each on one H100.", "r²SCAN+rVV10 points that settle a saddle, and its search for lower states, in the DFT code, 4 runs (81 atoms): 24 to 38 s each on one H100.", "r²SCAN+rVV10 single point of a clean slab, with the search for lower states, in the DFT code (80 atoms): 194 s on 16 vCPUs (Intel Xeon).", "r²SCAN+rVV10 states of a free atom in the DFT code (1 atoms): 169 s on 8 vCPUs (AMD EPYC).", "r²SCAN+rVV10 single points for the adatom's vibrations in the DFT code, 6 runs (81 atoms): 16 to 26 s each on one H100.", "PBEsol relaxation of a bulk metal in the DFT code (1 atoms): 5 s on 8 vCPUs (AMD EPYC).", "PBEsol relaxation of a clean slab, 2 runs (80 atoms): 22 to 77 s each on 16 vCPUs (Intel Xeon).", "PBEsol single point of a clean slab, with the search for lower states, in the DFT code (80 atoms): 128 s on 16 vCPUs (Intel Xeon).", "PBEsol states of a free atom in the DFT code (1 atoms): 49 s on 8 vCPUs (AMD EPYC).", "PBEsol points that settle a minimum, and its search for lower states, in the DFT code, 3 runs (81 atoms): 23 to 32 s each on one H100.", "PBEsol points that settle a saddle, and its search for lower states, in the DFT code, 4 runs (81 atoms): 24 to 28 s each on one H100.", "RPBE relaxation of a bulk metal in the DFT code (1 atoms): 6 s on 8 vCPUs (AMD EPYC).", "RPBE relaxation of a clean slab, 2 runs (80 atoms): 27 to 114 s each on 16 vCPUs (Intel Xeon, Intel Xeon 6975P-C).", "RPBE single point of a clean slab, with the search for lower states, in the DFT code (80 atoms): 258 s on 16 vCPUs (AMD EPYC 9755).", "RPBE states of a free atom in the DFT code (1 atoms): 86 s on 8 vCPUs (AMD EPYC).", "RPBE points that settle a minimum, and its search for lower states, in the DFT code, 3 runs (81 atoms): 22 to 43 s each on one H100.", "RPBE points that settle a saddle, and its search for lower states, in the DFT code, 4 runs (81 atoms): 23 to 39 s each on one H100."]}